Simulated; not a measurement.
{"formula": "V(PO4)(OH)", "space_group": "C2/c", "property": "band gap", "method": {"name": "HSE06, without phonons or spin–orbit coupling", "program": "dft", "known_error": "In our tests on seven magnetic oxides of Ti or V, HSE06's gap was 0.9 to 2.2 eV wider than the measured one."}, "notes": ["The least direct gap is taken within one spin.", "Excitations within a partly filled d shell can absorb light far below this gap.", "Coordinates of k are in the reciprocal axes of the conventional cell.", "The remaining notes are on the crystal's structure and ground state.", "r²SCAN+U can choose the wrong magnetic order, or give one to a crystal that really has none.", "A U can give moments to a compound with one d electron that really has none, as it does the metal SrVO₃, and VO₂, whose ions really pair."], "caution": "The crystal's structure or ground state is in some doubt; see the notes after the results.", "values": {"band_gap_eV": 2.81, "gap_type": "indirect, but nearly direct", "valence_top_at": "zone-boundary point k = (0, 1, 0)", "conduction_bottom_at": "zone-boundary point k = (0.5, 0.5, −0.5)", "least_direct_gap_eV": 2.83, "least_direct_gap_at": "zone-boundary point k = (0.5, 0.5, −0.5)", "sizes_of_the_largest_moments_within_atomic_spheres_μB": {"V": 0.81}}, "structure": {"cell": {"a": 7.215, "b": 7.187, "c": 7.195, "beta": 118.56}, "sites": [["V", "4c", 0.25, 0.25, 0], ["H", "4e", 0, 0.5208, 0.25], ["P", "4e", 0, 0.1229, 0.25], ["O", "4e", 0, 0.6562, 0.25], ["O", "8f", 0.1005, 0.2539, 0.1539], ["O", "8f", 0.1706, 0.0048, 0.4243]], "relaxed_in": "r²SCAN+U (U = 1 eV on V)", "starting_structure": "a calculated one from the Open Quantum Materials Database"}, "ground_state": {"method": "r²SCAN+U", "program": "dft", "energy_above_hull_meV_per_atom": 0, "band_gap_eV": 1.24, "magnetic_order": "ferromagnetic", "kind_of_order_is_decided_in_this_method": false}, "notes_on_the_results": {"notes": ["Both edges belong to the majority spin.", "The remaining notes are on the crystal's structure and ground state.", "The crystal's relaxation began in space group P-1 with 16 atoms in the primitive cell, and ended within 0.03 Å of the higher symmetry of space group C2/c.", "The magnetic order is undecided, since the lowest states are too close to rank with confidence.", "The gap depends on the order: in r²SCAN+U and on the same k-points, another state, with opposed spins and no net moment, has a gap that is 0.08 eV wider."]}, "run_times": {"this_property": ["HSE06 single point with band energies (16 atoms, 48 k-points, bands at 5 k-points, spin-polarised): 64 s on 16 vCPUs (Intel Xeon)."]}}